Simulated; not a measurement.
{"material": "amorphous Zn₅₇In₄₃ oxide", "family": "amorphous oxide semiconductors", "design": {"base": "In", "second": "Zn", "second_percent": 57, "third": null, "third_percent": 0, "fourth": null, "fourth_percent": 0}, "nominal_atomic_percent": {"In": 19.41, "O": 54.85, "Zn": 25.73}, "method": "One cell of this glass, which learned potentials quenched from the melt and DFT then relaxed. One cell's values scatter about the glass's. Springs kept the hot anions from pairing. So fast a quench leaves more disorder than a real glass has, and the composition may really crystallise or unmix. VASP then calculated the cells in r²SCAN+rVV10 at one k-point, without spin. A cell counts as relaxed if no force is over 0.15 eV/Å. A learned potential proposes how the ions follow a strain or a field, and directions in which it slides are pinned. That can leave one cell's modulus a fifth too high. The moduli are Voigt's averages, an upper bound. Neighbours are counted within 1.32 times the cation's usual distance to its three nearest anions, and their means are over the cations. The mean bond length averages each kind of bond's median. The formation energy is from the elements' crystals and molecules, whose runs had their own cutoff and k-meshes, with no correction. The electrons' responses are plain r²SCAN's. ε∞ is from our DFT code, by perturbation theory on a 3×3×3 mesh, with the cells as VASP had relaxed them. The ions' part of κ is VASP's, with Born charges from a finite field at one k-point. The spectrum is VASP's, of independent electrons on a 3×3×3 mesh, with the empty bands raised by HSE06's shift. Tauc's line is fitted where α is 30,000 to 200,000 per cm, and no gap is given where it ends well below the cells' lowest transitions. The index is at 633 nm, from our DFT code's ε∞, with that spectrum's dispersion.", "check_against_measurements": {"summary": "Against measurements on dense films and bulk glasses of oxides and oxynitrides, this method's mean error, and its root-mean-square error in a change, were: density 1% low and 5% (45 cases); Young's modulus 18% low and 21% (29 cases); index 1% high and 3% (34 cases); dielectric constant κ 3% low and 37% (76 cases); Tauc gap 13% low and 23% (31 cases, and 1 with no value). Over amorphous materials of all sorts, they were 1% high and 2% for 50 bond lengths, and 1% high and 13% for 53 coordination numbers. No formation energy or thermal conductivity was compared. Those cases had ε∞ from VASP's finite field at one k-point, so the index and κ with our DFT code's ε∞ haven't been compared with measurements.", "properties": {"density": {"bar": "met", "least_change_taken_as_resolved": "12%"}, "Young's modulus": {"bar": "missed, with an error in a change of 21% (23% among films), against a bar of 11% and 64% for predicting no change", "least_change_taken_as_resolved": "26%"}, "refractive index": {"bar": "missed, with an error in a change of 4.1% among films, against a bar of 3.5% and 19% for predicting no change", "least_change_taken_as_resolved": "7%"}, "dielectric constant κ": {"bar": "missed, with an error in a change of 37% (45% among films), against a bar of 15% and 90% for predicting no change", "least_change_taken_as_resolved": "57%"}, "mean bond length": {"bar": "missed, with an error in a change of 2.7% among films, against a bar of 2% and 22% for predicting no change", "least_change_taken_as_resolved": "4%"}, "mean coordination number": {"bar": "missed, with an error in a change of 13% (15% among films), against a bar of 10% and 69% for predicting no change", "least_change_taken_as_resolved": "17%"}}}, "atoms_in_the_cell": {"In": 20, "O": 56, "Zn": 26}, "density_g_per_cm3": 6.434, "youngs_modulus_gpa": 104.987, "mean_coordination": 4.783, "mean_bond_length_angstrom": 2.071, "formation_energy_ev_per_atom": -1.664, "static_dielectric_constant": 15.713, "refractive_index": 2.262, "bulk_modulus_gpa": 116.879, "shear_modulus_gpa": 38.876, "electronic_dielectric_constant": 4.652, "hse06_gap_between_levels_at_gamma_ev": 2.033, "failures": [], "structure_from_the_learned_potential": {"cubic_cell_side_angstrom": 10.84, "positions_angstrom": {"In": [[6.045, 3.607, 3.053], [9.225, 5.554, 5.014], [10.608, 9.046, 5.056], [5.253, 0.988, 5.949], [7.802, 9.993, 7.19], [10.691, 2.236, 4.888], [5.636, 8.784, 1.636], [3.672, 0.833, 3.044], [5.472, 1.13, 0.441], [0.59, 5.944, 2.846], [0.225, 5.477, 10.385], [3.311, 3.592, 5.115], [7.754, 0.509, 3.503], [5.435, 9.468, 9.228], [0.366, 10.79, 7.912], [3.003, 7.071, 9.949], [3.666, 3.935, 0.143], [7.49, 3.572, 10.643], [10.635, 0.466, 1.959], [2.551, 10.588, 0.084]], "O": [[7.203, 8.431, 8.569], [8.709, 8.773, 5.861], [0.533, 8.785, 7.234], [4.134, 0.355, 9.729], [10.496, 3.781, 9.247], [4.758, 4.921, 4.229], [5.041, 5.006, 1.436], [4.289, 2.639, 7.015], [0.176, 6.801, 4.834], [4.348, 10.458, 1.488], [7.58, 7.669, 1.071], [3.464, 2.325, 1.51], [7.426, 5.561, 9.961], [9.138, 0.254, 8.385], [9.786, 2.887, 6.637], [9.682, 9.95, 0.656], [4.103, 10.496, 4.77], [9.605, 9.982, 3.381], [2.497, 3.006, 9.407], [3.888, 7.879, 2.793], [10.429, 4.188, 3.938], [3.221, 7.338, 6.07], [10.069, 5.277, 1.362], [0.099, 0.35, 5.804], [2.467, 0.067, 7.284], [2.3, 4.811, 3.303], [8.729, 1.977, 10.521], [9.436, 1.754, 3.215], [5.794, 7.634, 5.401], [4.751, 2.258, 4.257], [9.979, 7.27, 9.861], [5.53, 2.956, 10.199], [6.892, 9.486, 3.142], [5.966, 5.491, 7.252], [4.201, 5.289, 9.327], [1.792, 10.707, 2.065], [1.87, 8.719, 10.427], [1.952, 2.026, 4.279], [1.368, 6.128, 8.617], [4.918, 7.805, 10.783], [1.843, 4.44, 6.441], [0.402, 2.492, 1.344], [7.449, 3.334, 8.062], [9.458, 5.805, 7.135], [7.455, 4.27, 4.857], [2.15, 5.535, 0.478], [6.479, 1.666, 2.235], [3.942, 8.259, 8.382], [6.671, 10.315, 10.778], [5.879, 10.643, 7.505], [7.722, 4.14, 1.835], [0.938, 0.599, 9.82], [1.769, 9.227, 4.547], [8.416, 6.85, 3.6], [0.482, 7.844, 2.047], [7.359, 1.051, 5.503]], "Zn": [[1.734, 6.296, 5.769], [2.614, 4.593, 8.262], [0.01, 4.345, 7.398], [0.091, 8.501, 0.23], [10.57, 7.25, 7.987], [2.529, 8.858, 7.181], [7.76, 5.373, 8.008], [9.106, 2.304, 8.567], [6.127, 5.685, 5.316], [3.289, 1.491, 8.374], [8.818, 8.728, 2.156], [1.864, 3.103, 2.437], [2.103, 0.134, 5.342], [7.39, 8.224, 4.567], [4.112, 8.474, 4.687], [7.819, 2.863, 6.16], [4.939, 7.122, 7.184], [5.7, 6.047, 10.695], [8.473, 0.047, 10.311], [9.599, 3.455, 2.18], [3.872, 5.933, 2.741], [8.058, 7.581, 10.018], [2.056, 8.78, 2.679], [8.229, 6.01, 1.847], [0.727, 2.456, 10.24], [5.447, 3.779, 8.211]]}}, "structure_relaxed_by_dft": {"cubic_cell_side_angstrom": 10.808, "positions_angstrom": {"In": [[6.034, 3.597, 3.036], [9.199, 5.548, 4.984], [10.591, 9.013, 5.032], [5.24, 0.989, 5.943], [7.771, 9.945, 7.153], [10.668, 2.228, 4.867], [5.629, 8.768, 1.626], [3.653, 0.832, 3.046], [5.455, 1.132, 0.438], [0.598, 5.93, 2.811], [0.211, 5.47, 10.346], [3.319, 3.588, 5.104], [7.733, 0.509, 3.491], [5.398, 9.441, 9.198], [0.363, 10.76, 7.885], [2.989, 7.055, 9.934], [3.652, 3.931, 0.142], [7.493, 3.55, 10.593], [10.586, 0.474, 1.94], [2.537, 10.587, 0.096]], "O": [[7.152, 8.389, 8.523], [8.703, 8.71, 5.856], [0.533, 8.761, 7.205], [4.115, 0.37, 9.703], [10.431, 3.779, 9.228], [4.761, 4.908, 4.22], [5.03, 4.988, 1.434], [4.268, 2.648, 6.989], [0.168, 6.789, 4.798], [4.33, 10.433, 1.494], [7.54, 7.656, 1.066], [3.453, 2.326, 1.503], [7.427, 5.541, 9.93], [9.107, 0.22, 8.361], [9.765, 2.855, 6.625], [9.636, 9.907, 0.667], [4.104, 10.465, 4.768], [9.584, 9.961, 3.384], [2.471, 3.011, 9.384], [3.888, 7.868, 2.777], [10.412, 4.176, 3.926], [3.221, 7.272, 6.043], [10.026, 5.276, 1.348], [0.094, 0.346, 5.782], [2.453, 0.069, 7.269], [2.3, 4.812, 3.326], [8.722, 1.944, 10.506], [9.4, 1.759, 3.21], [5.785, 7.623, 5.411], [4.757, 2.248, 4.245], [9.942, 7.261, 9.815], [5.517, 2.956, 10.168], [6.864, 9.465, 3.141], [5.95, 5.456, 7.235], [4.181, 5.289, 9.305], [1.777, 10.696, 2.074], [1.881, 8.706, 10.428], [1.965, 2.017, 4.272], [1.368, 6.118, 8.6], [4.895, 7.786, 10.749], [1.835, 4.403, 6.42], [0.399, 2.494, 1.348], [7.433, 3.3, 8.05], [9.433, 5.781, 7.097], [7.447, 4.257, 4.83], [2.125, 5.518, 0.508], [6.472, 1.663, 2.216], [3.912, 8.236, 8.354], [6.636, 10.269, 10.751], [5.869, 10.641, 7.509], [7.696, 4.121, 1.815], [0.909, 0.591, 9.802], [1.79, 9.186, 4.541], [8.396, 6.842, 3.563], [0.451, 7.841, 2.048], [7.348, 1.027, 5.501]], "Zn": [[1.725, 6.251, 5.71], [2.62, 4.593, 8.217], [0.016, 4.319, 7.379], [0.086, 8.489, 0.211], [10.529, 7.227, 7.937], [2.517, 8.811, 7.138], [7.749, 5.354, 7.98], [9.084, 2.261, 8.531], [6.123, 5.68, 5.303], [3.264, 1.503, 8.35], [8.823, 8.661, 2.179], [1.855, 3.112, 2.438], [2.102, 0.142, 5.326], [7.367, 8.21, 4.554], [4.093, 8.452, 4.681], [7.8, 2.85, 6.138], [4.918, 7.079, 7.182], [5.701, 6.035, 10.665], [8.434, 0.02, 10.276], [9.561, 3.451, 2.173], [3.875, 5.93, 2.744], [8.028, 7.573, 9.982], [2.055, 8.761, 2.658], [8.178, 5.988, 1.815], [0.7, 2.455, 10.212], [5.44, 3.752, 8.195]]}}, "run_times": ["r²SCAN response to a field in our DFT code, 4 runs (102 to 104 atoms): 32 to 34 s each on one H100."]}